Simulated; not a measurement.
{"defect": "interstitial H", "place": "1.8 Å into the amorphous HfO₂ from interface 2, amorphous La₂O₃ over amorphous HfO₂", "stack": "amorphous La₂O₃ on amorphous HfO₂", "series": ["interstitial H in a stack of amorphous La₂O₃ on amorphous HfO₂, by its depth at interface 2, amorphous La₂O₃ over amorphous HfO₂"], "model": "The clean cell has 210 atoms and is 11.0 × 11.0 Å in the plane. It repeats 13 Å of amorphous La₂O₃ and 12 Å of amorphous HfO₂, with no vacuum. The periodic stack has 13 Å of amorphous La₂O₃ and 12 Å of amorphous HfO₂, with two abrupt interfaces and no hydrogen. Both glasses were melted and quenched together, with walls to keep their cations from mixing, on the learned potential NEP89, and then annealed on the learned potential PET-MAD, while a restraint kept the layers from polarising along the normal. This one was chosen from 8 that r²SCAN relaxed, by their energies, gaps, built-in fields and odd coordinations. r²SCAN aged it by keeping whichever of 280 local disturbances lowered it, and relaxed its atoms and its period at a fixed area. It is one model of many possible local structures.", "method": "Plane-wave PAW DFT in our DFT code, with waves that fade out about a cutoff of 510 eV and end at 561, the one k-point (¼, ¼, ¼) and 0.01 eV of Gaussian smearing. The meta-GGA r²SCAN and the screened hybrid HSE06 each relaxed all the atoms, at a fixed lattice. The learned potential PET-MAD, which knows no charge, relaxed 74 starts near this site and proposed 32 forms. Rough neutral single points, and then the relaxed states' orbitals, suggested which charges could be stable with the Fermi level between about -0.7 and 5.0 eV on HSE06's scale below. No charge past ±4 was tried, nor past ±2 in a cell that differs from the clean one only by an O atom or an added H. r²SCAN relaxed the likeliest forms, and some that were built by rule, with the charge +1, 0, −1 or −2. In each charge that it held, it also relaxed any new form among the lowest two that another learned potential found from those forms and 32 or more distortions. That search had two rounds, whose starts and forms are counted together, repeats included. The second had more and other distortions, and handed up to twice as many forms to r²SCAN. HSE06 relaxed the lowest of them and further starts, with the charge +1, 0 or −1. Each charge's lowest state was then solved again, in every functional, with a free spin and a search for lower electronic states. A charge counts only if it stays at the defect. Its periodic images are removed by this study's own solution of Komsa and Pasquarello's model, with a Gaussian charge and a fitted dipole between layers of calculated permittivity, lined up at the far atoms. As a check, HSE06 relaxed each state again in a cell of twice the area, without that search. A layer's band edges are calculated apart, in the same functional on a k-mesh, and lined up by the potential at its inner atoms. They are the bulk material's, and lack a thin layer's confinement, though a monolayer's are those of the lone sheet. A crystal's have r²SCAN's shift from spin–orbit coupling, which nothing else has, and a glass's lie in the tails of its bands. No energy has vibrations or temperature.", "known_errors": "Against 10 measured levels of dangling bonds at Si and SiC under SiO₂, HSE06 was 0.58 eV off on average (28% of the gap). That failed our check, as it did no better between like cases than predicting no change. On Si its +1/0 levels were on average 0.31 eV too low (28%), and its 0/−1 levels 0.13 eV too high (12%). On SiC those of a C adatom over a second-layer C, which may not be the measured centre, were 2.01 eV too high (62%). Against 46 measured levels of main-group defects in bulk crystals, placed in the middle of such stacks' channels, HSE06 gave a value for 43, and was 0.13 eV off on average (7% of the gap). That missed our marks, but beat predicting no change between like cases. Against 24 measured levels of transition metals placed likewise, HSE06 was 0.18 eV off on average (13% of the gap). That passed our check. Against 9 measured levels in insulators, which are less surely assigned, HSE06 gave a value for 7, and was 0.54 eV off on average (8% of the insulator's calculated gap), mostly too low. That missed our marks, but beat predicting no change between like cases. Against 36 measured valence offsets at insulators, HSE06 was 0.73 eV off on average (36% of their size), mostly too low. That missed our marks, but beat predicting no change between like cases. HSE06's isotropic hyperfine couplings were a median of 22% from 9 measured ones. That missed our marks, but beat predicting no change between like cases. A 4×4 k-mesh moved r²SCAN's formation energies of seven defects by up to 0.03 eV (about 1%) in a stack on Si that is 12 Å wide, and a Si vacancy's by 0.18 eV (about 5%) in one of 11 Å. The search for forms had one round unless the method says two, and it can miss a lower one, above all in a glass. After one round, a harder search put some charge over 0.1 eV lower in r²SCAN in 18 of 70 random defects, by 0.55 eV on average (19% of those formation energies) and up to 1.3. After two, a third round did so in 8 of 50 others, by 0.47 eV on average (23% of those formation energies) and up to 1.0. A state with fewer than two unpaired electrons had our DFT code's light search for lower electronic states, and its standard one lowered none of 180 such states. In 139 defects, VASP's r²SCAN levels on the same structures differed by 0.02 eV on average (0.8% of the first layer's HSE06 gap).", "notes": ["In HSE06's charge 0 the H is no atom or hydride, but still a proton on an anion, and each electron beyond charge +1 lies on the stack's own atoms beside it.", "In HSE06's charge +1 the atoms that have moved or rebonded reach nearly or right across the cell, so that form may need its own periodic images. ", "In charge −1 it lies 3.9 Å into the amorphous HfO₂ from interface 2, amorphous La₂O₃ over amorphous HfO₂."], "conventions": "Edges, levels and orbitals count from each functional's own valence edge of amorphous La₂O₃, where that layer comes nearest to the defect. A formation energy has the Fermi level there, and exchanges atoms with H₂ molecules. Atoms keep their numbers in the clean stack. The near atoms' places count from the defect's centre, with z across the layers. Each is at its periodic image nearest that, so a bond may cross the cell's edge. An IAO charge is an atom's charge in our DFT code's intrinsic atomic orbitals. A distortion includes any shift of whole layers against each other, which so small a cell can exaggerate.", "band_edges_eV": {"HSE06": {"amorphous La₂O₃": {"valence": 0.0, "conduction": 4.72}, "amorphous HfO₂": {"valence": -0.74, "conduction": 4.81}}, "HISS": {"amorphous La₂O₃": {"valence": 0.0, "conduction": 5.35}, "amorphous HfO₂": {"valence": -0.9, "conduction": 5.46}}, "TASK": {"amorphous La₂O₃": {"valence": 0.0, "conduction": 4.85}, "amorphous HfO₂": {"valence": -0.74, "conduction": 4.58}}, "r²SCAN": {"amorphous La₂O₃": {"valence": 0.0, "conduction": 3.73}, "amorphous HfO₂": {"valence": -0.65, "conduction": 3.79}}}, "lowest held charges as the Fermi level rises through the gap of amorphous La₂O₃": {"HSE06": ["+1", "−1"], "HISS": ["+1", "−1"], "TASK": ["+1", "−1"], "r²SCAN": ["+1", "−1"]}, "charge_transition_levels": [{"charges": "+1/0", "eV": {"HSE06": 4.3, "HISS": 4.87, "TASK": 3.98, "r²SCAN": 3.52}, "against amorphous La₂O₃": {"in the gap": ["HSE06", "HISS", "TASK", "r²SCAN"]}, "in_HSE06": {"both_charges_can_be_the_lowest": false, "mass_weighted_distortion_angstrom_root_u": 14.3, "note": "The two charges differ in their bonds, so the distortion and any relaxation energy include that rebonding, which may have a barrier.", "from the edges of amorphous La₂O₃, eV": {"over_valence": 4.3, "under_conduction": 0.42}, "from the edges of amorphous HfO₂, eV": {"over_valence": 5.05, "under_conduction": 0.51}, "at the fixed atoms of charge 0": {"vertical_level_eV": 2.99, "relaxation_energy_eV": 1.32}}}, {"charges": "+1/−1", "eV": {"HSE06": 2.87, "HISS": 3.35, "TASK": 2.18, "r²SCAN": 2.09}, "against amorphous La₂O₃": {"in the gap": ["HSE06", "HISS", "TASK", "r²SCAN"]}, "in_HSE06": {"both_charges_can_be_the_lowest": true, "mass_weighted_distortion_angstrom_root_u": 18.8, "note": "The two charges differ in their bonds, so the distortion and any relaxation energy include that rebonding, which may have a barrier.", "from the edges of amorphous La₂O₃, eV": {"over_valence": 2.87, "under_conduction": 1.86}, "from the edges of amorphous HfO₂, eV": {"over_valence": 3.61, "under_conduction": 1.94}}}, {"charges": "0/−1", "eV": {"HSE06": 1.43, "HISS": 1.83, "TASK": 0.39, "r²SCAN": 0.67}, "against amorphous La₂O₃": {"in the gap": ["HSE06", "HISS", "TASK", "r²SCAN"]}, "in_HSE06": {"both_charges_can_be_the_lowest": false, "mass_weighted_distortion_angstrom_root_u": 10.6, "note": "The two charges differ in their bonds, so the distortion and any relaxation energy include that rebonding, which may have a barrier.", "from the edges of amorphous La₂O₃, eV": {"over_valence": 1.43, "under_conduction": 3.29}, "from the edges of amorphous HfO₂, eV": {"over_valence": 2.18, "under_conduction": 3.38}, "eV in a cell of twice the area": 1.47}}], "U = E(q+1) + E(q−1) − 2E(q), in eV, by q": {"0": {"HSE06": -2.87, "HISS": -3.04, "TASK": -3.59, "r²SCAN": -2.85}}, "charge_states": [{"charge": "+1", "formation_energy_eV": {"HSE06": -2.2, "HISS": -2.68, "r²SCAN": -1.41}, "in_HSE06": {"net_spin_moment_mu_B": 0, "atoms": [{"atom": "H211", "bonds_angstrom": {"O164": 0.984}, "iao_charge": 0.36}, {"atom": "La6", "bonds_angstrom": {"O207": 2.253, "O76": 2.365, "O57": 2.375, "O41": 2.547, "O83": 2.557, "O44": 2.913}, "iao_charge": 1.09, "iao_charge_in_the_clean_stack": 1.12}, {"atom": "O46", "bonds_angstrom": {"Hf121": 2.032, "La12": 2.375, "La36": 2.456}, "bond_angles_degrees": [104.9, 107.0, 134.8], "iao_charge": -0.73, "iao_charge_in_the_clean_stack": -0.71}, {"atom": "La25", "bonds_angstrom": {"O73": 2.238, "O41": 2.286, "O138": 2.327, "O90": 2.463, "O54": 3.026}, "iao_charge": 1.11, "iao_charge_in_the_clean_stack": 1.12}, {"atom": "O60", "bonds_angstrom": {"Hf110": 1.981, "Hf94": 2.123, "La5": 2.811}, "bond_angles_degrees": [91.2, 111.2, 120.5], "iao_charge": -0.79, "iao_charge_in_the_clean_stack": -0.79}, {"atom": "Hf121", "bonds_angstrom": {"O184": 2.005, "O83": 2.026, "O46": 2.032, "O154": 2.14, "O164": 2.198, "O141": 2.31}, "iao_charge": 1.51, "iao_charge_in_the_clean_stack": 1.51}, {"atom": "Hf125", "bonds_angstrom": {"O202": 1.9, "O136": 2.012, "O145": 2.049, "O186": 2.062, "O203": 2.077}, "iao_charge": 1.5, "iao_charge_in_the_clean_stack": 1.53}, {"atom": "O164", "bonds_angstrom": {"H211": 0.984, "Hf121": 2.198, "Hf112": 2.255, "La24": 2.473}, "bond_angles_degrees": [101.3, 103.8, 103.9, 106.2, 113.9, 125.3], "iao_charge": -0.74, "iao_charge_in_the_clean_stack": -0.77}], "new_bonds_angstrom": {"La12–O145": 3.1, "La25–O54": 3.03, "O46–Hf121": 2.03, "O164–H211": 0.98}, "broken_bonds_angstrom": {"La6–O46": 3.28, "La25–O46": 3.62, "O60–Hf121": 3.05, "Hf125–O164": 3.13}, "largest_move_of_a_host_atom_angstrom": {"within 5 Å": 0.93, "beyond": 0.34}, "included_correction_for_periodic_images_eV": 0.03, "near_atoms_angstrom": {"H211": [-0.09, 0.03, 0.29], "O164": [-0.44, 0.55, 1.05], "O136": [0.84, -0.59, -0.93], "O139": [-0.99, 1.25, -1.56], "O141": [-1.35, -2.0, 0.01], "Hf125": [2.21, 0.84, -0.6], "Hf112": [-1.88, 2.01, 0.1], "Hf111": [0.0, -0.09, -2.75], "Hf121": [-1.75, -0.93, 2.01], "Hf110": [0.63, -2.75, -0.32], "O60": [0.98, -2.2, 1.54], "O154": [-2.87, 0.12, 0.52], "O202": [2.14, 1.97, 0.93], "La24": [0.93, 1.54, 2.86], "O145": [3.32, -0.54, 0.43], "O209": [-0.73, 3.21, 1.14], "Hf105": [-3.1, -1.11, -1.17], "O203": [1.86, 2.06, -2.25], "O184": [-0.63, -0.32, 3.56], "Hf94": [2.96, -1.72, 2.17], "O54": [2.33, -0.34, 3.44], "O186": [3.74, 0.33, -1.88], "O83": [-2.5, -2.79, 2.29], "O46": [-3.24, -0.19, 3.17], "La12": [-5.02, 0.4, 1.72], "La36": [-2.1, 0.92, 5.05], "La5": [0.9, -4.4, 3.29], "O90": [4.97, -1.47, 2.7], "O57": [-0.4, -3.19, 4.94], "La6": [-2.76, -2.98, 4.82], "La25": [4.79, -0.94, 5.1], "O73": [2.94, -1.04, 6.36], "O44": [-2.85, -0.75, 6.69], "O207": [-3.0, -5.16, 4.29], "O41": [-5.22, -2.96, 5.51], "O138": [5.35, 1.04, 6.18], "O76": [-2.51, -4.0, 6.94]}}, "higher_forms_without_the_electronic_search": {"HSE06": [{"eV_higher": 0.16, "net_spin_moment_mu_B": 0, "new_bonds_angstrom": {"La24–O70": 2.5, "O164–H211": 0.99}, "broken_bonds_angstrom": {"La8–O70": 3.3}}], "r²SCAN": [{"eV_higher": 0.09, "net_spin_moment_mu_B": 0, "new_bonds_angstrom": {"La24–O70": 2.54, "O164–H211": 1.0}, "broken_bonds_angstrom": {"La8–O70": 3.2}}, {"eV_higher": 0.46, "net_spin_moment_mu_B": 0, "new_bonds_angstrom": {"La12–O145": 3.01, "La26–O64": 2.65, "La35–O80": 2.95, "O72–Hf112": 2.5, "Hf110–O177": 2.55, "Hf125–O180": 2.28, "O164–H211": 1.0}, "broken_bonds_angstrom": {"La28–O64": 3.82, "Hf91–O180": 3.15, "Hf92–O194": 3.11, "Hf125–O164": 3.3}}, {"eV_higher": 0.56, "net_spin_moment_mu_B": 0, "new_bonds_angstrom": {"O141–H211": 1.0}, "broken_bonds_angstrom": {"Hf120–O141": 2.86}}, {"eV_higher": 0.74, "net_spin_moment_mu_B": 0, "new_bonds_angstrom": {"La27–O41": 2.59, "La27–O50": 2.82, "Hf110–H211": 2.23, "Hf122–O202": 2.36, "O141–H211": 1.0}, "broken_bonds_angstrom": {"La13–O41": 3.83, "O84–Hf122": 3.24, "Hf120–O141": 3.07}}]}}, {"charge": "0", "formation_energy_eV": {"HSE06": 2.1, "HISS": 2.19, "r²SCAN": 2.11}, "in_HSE06": {"net_spin_moment_mu_B": 1, "atoms": [{"atom": "H211", "bonds_angstrom": {"O164": 1.001}, "iao_charge": 0.36}], "new_bonds_angstrom": {"O164–H211": 1.0}, "largest_move_of_a_host_atom_angstrom": {"within 5 Å": 0.3, "beyond": 0.22}, "hirshfeld_spins": {"Hf112": 0.18, "La36": 0.14, "La9": 0.13, "La12": 0.12}, "hyperfine_couplings_MHz": [{"atom": "La36", "isotope": "La-139", "isotropic": 65.0, "principal_values": [54.9, 56.2, 83.9]}, {"atom": "La12", "isotope": "La-139", "isotropic": 58.4, "principal_values": [51.6, 55.2, 68.4]}, {"atom": "La9", "isotope": "La-139", "isotropic": 32.3, "principal_values": [20.9, 22.8, 53.1]}, {"atom": "Hf112", "isotope": "Hf-177", "isotropic": 26.0, "principal_values": [20.1, 21.0, 36.9]}], "localised_orbitals": [{"eV": 3.3, "spin": "up", "filling": 1.0, "share_on_the_near_atoms": 0.39, "largest_shares": {"Hf112": 0.13, "La36": 0.1, "O48": 0.09, "La9": 0.08}}], "included_correction_for_periodic_images_eV": -0.01, "near_atoms_angstrom": {"H211": [0.0, 0.0, 0.0], "O164": [-0.24, 0.52, 0.82], "O136": [0.8, -0.69, -1.07], "O139": [-1.0, 1.21, -1.57], "Hf125": [2.11, 0.82, -0.61], "Hf121": [-1.24, -1.15, 1.76], "O141": [-1.38, -2.11, -0.3], "O60": [0.59, -2.15, 1.45], "Hf112": [-1.92, 1.89, 0.15], "O154": [-2.75, -0.08, 0.61], "Hf111": [-0.06, -0.11, -2.82], "Hf110": [0.59, -2.84, -0.48], "O202": [2.22, 1.97, 0.89], "O145": [3.08, -0.68, 0.35], "La24": [0.73, 1.74, 2.69], "O209": [-0.73, 3.16, 1.08], "Hf105": [-3.14, -1.16, -1.17]}}, "change of HSE06's formation energy in a cell of twice the area, eV": -0.02, "higher_forms_without_the_electronic_search": {"r²SCAN": [{"eV_higher": 0.41, "net_spin_moment_mu_B": 1, "new_bonds_angstrom": {"Hf105–H211": 2.23, "Hf123–H211": 2.1}}, {"eV_higher": 0.74, "net_spin_moment_mu_B": 1, "new_bonds_angstrom": {"Hf105–H211": 2.02, "Hf111–H211": 2.31, "Hf112–H211": 2.32}}]}}, {"charge": "−1", "formation_energy_eV": {"HSE06": 3.53, "HISS": 4.02, "r²SCAN": 2.78}, "in_HSE06": {"net_spin_moment_mu_B": 0, "atoms": [{"atom": "H211", "bonds_angstrom": {"Hf123": 1.891, "Hf105": 1.923}, "bond_angles_degrees": [113.7], "iao_charge": -0.21}], "new_bonds_angstrom": {"Hf101–O146": 2.56, "Hf105–H211": 1.92, "Hf123–H211": 1.89}, "largest_move_of_a_host_atom_angstrom": {"within 5 Å": 0.33, "beyond": 0.08}, "localised_orbitals": [{"eV": -0.12, "spin": "both", "filling": 1.0, "share_on_the_near_atoms": 0.81, "largest_shares": {"H211": 0.31, "O132": 0.13, "O141": 0.08, "O187": 0.07}}], "included_correction_for_periodic_images_eV": 0.04, "near_atoms_angstrom": {"O164": [-0.03, 0.63, 0.83], "O136": [0.8, -0.86, -1.24], "Hf125": [1.81, 0.76, -0.5], "O139": [-0.96, 1.17, -1.61], "Hf121": [-1.06, -1.05, 1.68], "O141": [-1.31, -2.09, -0.16], "Hf112": [-1.76, 1.89, 0.09], "O154": [-2.61, 0.03, 0.67], "O60": [0.71, -2.17, 1.51], "Hf111": [-0.08, -0.16, -2.91], "Hf110": [0.63, -2.84, -0.46], "O145": [2.92, -0.75, 0.32], "O202": [2.36, 1.92, 0.93], "La24": [0.86, 1.77, 2.71], "O209": [-0.68, 3.18, 1.15], "Hf105": [-3.07, -1.23, -1.23], "H211": [-2.1, -2.68, -2.04], "Hf123": [-1.98, -2.54, -3.92]}}, "change of HSE06's formation energy in a cell of twice the area, eV": 0.01, "higher_forms_without_the_electronic_search": {"r²SCAN": [{"eV_higher": 0.63, "net_spin_moment_mu_B": 0, "new_bonds_angstrom": {"La24–H211": 2.59, "Hf122–H211": 2.07, "Hf125–H211": 1.98}}, {"eV_higher": 1.12, "net_spin_moment_mu_B": 0, "new_bonds_angstrom": {"O72–Hf112": 2.52, "Hf105–H211": 1.84, "Hf111–H211": 2.05, "Hf112–H211": 2.38}}, {"eV_higher": 1.77, "net_spin_moment_mu_B": 0, "new_bonds_angstrom": {"La27–O207": 3.01, "Hf110–O145": 2.52, "Hf110–H211": 1.86, "Hf121–H211": 1.93, "Hf125–O139": 2.71, "Hf125–H211": 2.08, "Hf126–O136": 2.41}, "broken_bonds_angstrom": {"Hf126–O167": 2.84}}, {"eV_higher": 2.73, "net_spin_moment_mu_B": 0, "new_bonds_angstrom": {"La6–O184": 2.76, "Hf125–H211": 2.29, "O164–H211": 1.0}, "broken_bonds_angstrom": {"La24–O184": 3.33}}]}}], "charges_tried_and_not_held": {"r²SCAN": {"−2": "an electron lay in the stack's own empty states, wholly or in part"}}, "agreement_of_the_functionals": {"formation_energies_of_one_sign": "3 of 3"}, "run_times": ["r²SCAN relaxation in our DFT code (210 atoms): 86 s on 16 vCPUs (AMD EPYC).", "search of the defect's forms with the learned potential PET-MAD, 2 runs (211 atoms): 350 to 401 s each on 16 vCPUs (AMD EPYC).", "r²SCAN single point with a search for lower states in our DFT code (210 atoms): 409 s on 16 vCPUs (AMD EPYC).", "r²SCAN rough single points on the proposed forms in our DFT code, 8 runs (211 atoms): 222 to 352 s each on 16 vCPUs (AMD EPYC 9755, Intel Xeon 6975P-C, Intel Xeon Platinum 8488C).", "r²SCAN relaxation in our DFT code, 27 runs (210 to 211 atoms): 13 to 61 s each on one H100.", "relaxations with a learned potential, and not DFT, 6 runs (211 atoms): 7 to 17 s each on one shared H100.", "r²SCAN single point with a search for lower states in our DFT code, 4 runs (211 atoms): 16 to 17 s each on one H100.", "HSE06 relaxation in our DFT code, 2 runs (210 to 420 atoms): 26 to 34 s each on one H200.", "HSE06 single point with a search for lower states in our DFT code (210 atoms): 53 s on one H200.", "HSE06 relaxation in our DFT code, 7 runs (211 to 421 atoms): 23 to 143 s each on one H100.", "HSE06 single point with a search for lower states in our DFT code, 5 runs (211 atoms): 53 to 310 s each on one H100.", "HISS single point with a search for lower states in our DFT code, 3 runs (211 atoms): 66 to 72 s each on one H100.", "HISS single point with a search for lower states in our DFT code (210 atoms): 81 s on one H200.", "TASK single point with a search for lower states in our DFT code, 3 runs (211 atoms): 16 to 18 s each on one H100.", "TASK single point with a search for lower states in our DFT code (210 atoms): 364 s on 16 vCPUs (AMD EPYC)."]}